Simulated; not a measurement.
{"formula": "Ca3IrO6", "space_group": "R-3", "property": "electric field gradients and quadrupole couplings", "method": {"name": "r²SCAN", "program": "dft", "known_error": "These runs use the DFT code's usual PAW data, as the ground state did."}, "notes": ["The gradients are for atoms at rest. Vzz is the tensor's principal value of largest size. A coupling is the size of eQVzz/h, for the isotope's tabulated quadrupole moment Q (Stone, IAEA, INDC(NDS)-0833, 2021). A site's number counts its element's sites in the structure's order.", "Spin–orbit coupling is left out, which can move the gradients at and beside Ir. In our tests it moved some heavy elements' by next to nothing, and Bi's in Bi₂Se₃ by over half.", "The gradients are those of the magnetic state, whose order, uneven filling of the orbitals or slight distortion can give a site a gradient or an asymmetry that the structure's symmetry forbids. Where it makes a site's atoms differ, the largest is given. An NQR line leaves out the hyperfine field of that order, which would split it.", "The gradient at Ir depends on how its open d shell is filled, which spin–orbit coupling, left out here, can change. In our tests on four salts of Fe with nearly degenerate d orbitals, the splittings were mostly 1.6 to 3 times too large.", "The remaining notes are on the crystal's structure and ground state.", "With spin–orbit coupling a gap in r²SCAN is usually too narrow, so it needn't be nearer the real one than the gap without.", "The magnetic orders were compared without spin–orbit coupling, which is strong on Ir, and can change which is lowest.", "r²SCAN can choose the wrong magnetic order, or give one to a crystal that really has none."], "caution": "The crystal's structure or ground state is in some doubt; see the notes after the results.", "structure": {"cell": {"a": 9.362, "c": 10.914}, "sites": [["Ca", "18f", 0.042, 0.2697, 0.204], ["Ir", "3a", 0, 0, 0], ["Ir", "3b", 0, 0, 0.5], ["O", "18f", 0.027, 0.1786, 0.8956], ["O", "18f", 0.027, 0.1861, 0.4035]], "relaxed_in": "r²SCAN", "starting_structure": "a calculated one from the Open Quantum Materials Database"}, "values": {"sites": {"Ca": {"Vzz_1e21_V_per_m2": -1.81, "asymmetry": 0.13, "isotope": "43Ca", "quadrupole_coupling_size_MHz": 1.78, "highest_NQR_line_MHz": 0.381}, "Ir1": {"Vzz_1e21_V_per_m2": -0.57, "asymmetry": 0.0, "Vzz_axis": "along c", "isotope": "191Ir", "quadrupole_coupling_size_MHz": 11.3, "highest_NQR_line_MHz": 5.64}, "Ir2": {"Vzz_1e21_V_per_m2": 5.71, "asymmetry": 0.0, "Vzz_axis": "along c", "isotope": "191Ir", "quadrupole_coupling_size_MHz": 113, "highest_NQR_line_MHz": 56.4}, "O1": {"Vzz_1e21_V_per_m2": 7.73, "asymmetry": 0.02, "isotope": "17O", "quadrupole_coupling_size_MHz": 4.79, "highest_NQR_line_MHz": 1.44}, "O2": {"Vzz_1e21_V_per_m2": 7.87, "asymmetry": 0.03, "isotope": "17O", "quadrupole_coupling_size_MHz": 4.87, "highest_NQR_line_MHz": 1.46}}}, "ground_state": {"method": "r²SCAN", "program": "dft", "energy_above_hull_meV_per_atom": 0, "magnetic_order": "ferrimagnetic"}, "notes_on_the_results": {"notes": ["By Löwdin's projections in the DFT code, Ir1's d orbitals hold 6.52 electrons, and dxy + dx²−y² − (dxz + dyz)/2 − dz² is +0.03, with z along the axis of Vzz; Ir2's d orbitals hold 6.50 electrons, and dxy + dx²−y² − (dxz + dyz)/2 − dz² is −0.05, with z along the axis of Vzz. These counts move charge from anions to cations, so they compare only between sites with like neighbours, and to about 0.03 electron. A positive imbalance makes Vzz more positive, but uneven p orbitals, which aren't counted, often outweigh it.", "The gradient at Ir1 and Ir2 is less sure than the known error says.", "The remaining notes are on the crystal's structure and ground state.", "Its opposed Ir moments are equal, as in an antiferromagnet, and it counts as ferrimagnetic only because no symmetry relates their sites.", "Without a U, the gap in r²SCAN of a compound with moments on an open d shell can be several times too narrow."]}, "run_times": {"this_property": ["r²SCAN single point with electric field gradients (20 atoms, 128 k-points, spin-polarised): 89 s on 4 vCPUs (Intel Xeon).", "r²SCAN single point (20 atoms, 128 k-points, spin-polarised): 15 s on 16 vCPUs (AMD EPYC).", "Together these used 9.9 vCPU-minutes."]}}